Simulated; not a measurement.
{"formula": "V3OF11", "space_group": "P2_1", "property": "spontaneous polarisation and its reversal", "method": {"name": "r²SCAN+U+rVV10 (U = 1 eV on V), by the Berry phase along a path from a relaxed non-polar structure, at 0 K", "program": "The DFT code, with our own scripts for that structure, the path, the branch and the barrier", "known_error": "In our tests on 22 ferroelectric phases, the polarisation at 0 K was typically 28% from the one measured at finite temperature and usually too high, by half or more in all five with barriers under 5 meV per atom. At worst it was 6.6 times the measured one in SrBi₂Ta₂O₉ and 3.5 times in Sn₂P₂S₆, or 1.9 and 2.3 times other published values, which we took up only after seeing those misses. No measurement tests the barrier or the field."}, "notes": ["The polarisation is the change from the reference, a non-polar structure halfway to the reversed crystal, on the one branch that the Berry phase follows over 7 points of a path from there to the crystal, which are interpolated and not relaxed. It is the charge that this route carries, and one that moves other atoms, or turns whole molecules, can give another size or the opposite sign.", "The reference is the top of the path. Another route could be easier.", "References were sought only in the crystal's primitive cell. An antipolar order that needs a larger cell wasn't tried, and could lie far lower, even below the crystal.", "The remaining notes are on the crystal's structure and ground state.", "In our tests on five chlorides and bromides, the gap in r²SCAN with a U was up to 1.5 eV too narrow. We have tested no fluoride, whose gap may be several eV too narrow.", "r²SCAN+U+rVV10 can choose the wrong magnetic order, or give one to a crystal that really has none.", "A U can give moments to a compound with one d electron that really has none, as it does the metal SrVO₃, and VO₂, whose ions really pair."], "caution": "Some of these results are doubtful; see the notes after them.", "values": {"spontaneous_polarisation_μC_per_cm2": 21.6, "switching_barrier_upper_bound_meV_per_atom": 21.2, "polar_well_depth_upper_bound_meV_per_atom": null, "ideal_switching_field_upper_bound_MV_per_cm": null, "its_components_along_the_axes_μC_per_cm2": {"b": 21.6}, "quanta_between_branches_μC_per_cm2": {"b": 21.8}, "shifts_along_the_polarisation_Å": {"V1": 0.0, "V2": 0.3, "V3": 0.0, "O": -0.14, "F1": 0.27, "F2": 0.21, "F3": -0.3, "F4": -0.25, "F5": -0.1, "F6": -0.29, "F7": 0.28, "F8": -0.01, "F9": 0.17, "F10": 0.28, "F11": -0.28}, "reference_band_gap_eV": 0.47, "reference_energy_above_the_crystal_meV_per_atom": null, "reference_structure": {"space_group": "C222_1", "cell": {"a": 5.388, "b": 28.133, "c": 4.827}, "sites": [["V", "4a", 0.2227, 0, 0], ["V", "8c", 0.25, 0.1666, 0.5003], ["O", "4b", 0, 0.0167, 0.25], ["F", "4b", 0, 0.1892, 0.25], ["F", "4b", 0, 0.3558, 0.25], ["F", "4b", 0, 0.5182, 0.25], ["F", "4b", 0, 0.6891, 0.25], ["F", "4b", 0, 0.8562, 0.25], ["F", "8c", 0.2323, 0.4437, 0.3633], ["F", "8c", 0.2488, 0.112, 0.3365], ["F", "8c", 0.2491, 0.2208, 0.6703]]}}, "structure": {"cell": {"a": 5.364, "b": 4.965, "c": 13.881, "beta": 98.45}, "sites": [["V", "2a", 0.0828, 0, 0.1664], ["V", "2a", 0.2854, 0.5607, 0.5091], ["V", "2a", 0.4171, 1.0002, 0.8336], ["O", "2a", 0.4534, 0.2224, 0.4634], ["F", "2a", 0.066, 0.8051, 0.5377], ["F", "2a", 0.0629, 0.8719, 0.0497], ["F", "2a", 0.1059, 0.1907, 0.7993], ["F", "2a", 0.1056, 0.1132, 0.2849], ["F", "2a", 0.217, 0.617, 0.3848], ["F", "2a", 0.2286, 0.6907, 0.8679], ["F", "2a", 0.2684, 0.3074, 0.1324], ["F", "2a", 0.2688, 0.3622, 0.611], ["F", "2a", 0.3961, 0.8712, 0.7169], ["F", "2a", 0.3976, 0.8071, 0.201], ["F", "2a", 0.4402, 0.1148, 0.952]], "relaxed_in": "r²SCAN+U+rVV10 (U = 1 eV on V)", "starting_structure": "a calculated one from the Materials Project"}, "ground_state": {"method": "r²SCAN+U+rVV10", "program": "dft", "energy_above_hull_meV_per_atom": 5, "magnetic_order": "ferrimagnetic"}, "notes_on_the_results": {"notes": ["Those differ slightly, which adds to the error of any difference between the runs, and can by itself fail a check.", "Relaxed with its symmetry held, the reference came out 21.2 meV per atom above the crystal. It is given with its own axes, origin and order of sites.", "The shifts of the crystal's sites run from the reference to the crystal, and are measured from the mean of the F atoms. The largest shift in any direction is 0.41 Å, of F.", "The ideal field, which is too unsure to be given as a value, came out as 21.6 MV/cm, from the path's steepest slope of the energy against the polarisation, with the whole crystal turning over at once. Real crystals switch at far lower fields, by moving the walls between domains, if they don't break down first.", "The path has a gap at every point that was calculated.", "Another reference, in space group P-1, lies 40.3 meV per atom above the crystal. Its unrelaxed path's barrier is 208 meV per atom. By that route the polarisation would be 54.6 μC/cm² along −b, since other atoms end in other places, and so more or less charge is carried across the crystal.", "With a U this crystal's electrons have several states, which weren't searched again in the reference. That could therefore lie lower, so its energy, the well's depth and the field aren't given as values. Where a reference slides back into the crystal, it is relaxed again from a symmetric filling of the orbitals, which can leave it tens of meV per atom too high.", "The remaining notes are on the crystal's structure and ground state.", "Its opposed V moments are equal, as in an antiferromagnet, and it counts as ferrimagnetic only because no symmetry relates their sites."]}, "run_times": {"this_property": ["r²SCAN+U+rVV10 relaxation, 14 runs (30 atoms, spin-polarised): from 20 s (50 k-points, 2 steps) to 3.5 min (32 k-points, 18 steps) on 16 vCPUs, summing to 18 min.", "r²SCAN+U+rVV10 single point with band energies, 4 runs (30 atoms, spin-polarised): from 36 s (112 k-points, bands at 28 k-points) to 80 s (120 k-points, bands at 114 k-points) on 16 vCPUs (AMD EPYC), summing to 3.7 min.", "r²SCAN+U+rVV10 single point with Berry-phase polarisation, 14 runs (30 atoms, spin-polarised): from 15 s (50 k-points) to 1.9 min (5×5×5 k-mesh) on 16 vCPUs, summing to 8.3 min.", "r²SCAN+U+rVV10 single point with Berry-phase polarisation, 7 runs (30 atoms, 50 k-points, spin-polarised): 2.0 to 7.5 min each on 16 vCPUs, summing to 31 min.", "Together these used 16 vCPU-hours."]}}